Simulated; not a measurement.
{"formula": "CsVOF4", "space_group": "Pnma", "property": "elastic stiffness", "method": {"name": "r²SCAN, from the stresses under small strains with the atoms relaxed, at 0 K", "program": "dft", "known_error": "In our tests of r²SCAN on semiconductors and insulators without moments, the bulk modulus was typically 6% from the measured one (167 crystals), and the shear modulus 4%, mostly too high (57)."}, "notes": ["The remaining notes are on the crystal's structure and ground state.", "In a chromate or an alkali metal's vanadate, the gap in r²SCAN can be too wide, as four were by 15 to 23% in our tests."], "caution": "Some of these results are doubtful; see the notes after them.", "values": {"bulk_modulus_GPa": null, "shear_modulus_GPa": null, "young_modulus_GPa": null, "poisson_ratio": null, "elastically_stable": null, "elastic_constants_GPa": null, "density_g_per_cm3": 3.77}, "structure": {"cell": {"a": 5.556, "b": 6.275, "c": 13.956}, "sites": [["Cs", "4c", 0.0087, 0.25, 0.1288], ["V", "4c", 0.5256, 0.25, 0.8564], ["O", "4c", 0.2597, 0.25, 0.5798], ["F", "4c", 0.1565, 0.25, 0.7646], ["F", "4c", 0.2934, 0.25, 0.9455], ["F", "8d", 0.0219, 0.0318, 0.3372]], "relaxed_in": "r²SCAN", "starting_structure": "a measured one from the Crystallography Open Database"}, "ground_state": {"method": "r²SCAN", "program": "dft", "energy_above_hull_meV_per_atom": 0, "magnetic_order": "none"}, "notes_on_the_results": {"notes": ["A strain of about 1% moves atoms by up to 0.55 Å, too far for the stresses to be taken as linear in it, so there are no reliable elastic constants. The crystal is very soft along that motion, or unstable. Atoms of the site F1, counting that element's sites in the structure's order, move furthest, one of them roughly along b, under the strain ε₃ = +1%, ε₆ = −1.5% (x along a and y in the plane of a and b).", "A linear fit to the stresses all the same gives, in GPa, C₁₁ = 33.8, C₁₂ = 14.2, C₁₃ = 11.6, C₂₂ = 41.7, C₂₃ = 10.4, C₃₃ = 30.4, C₄₄ = 3.6, C₅₅ = 11.8, C₆₆ = −7.5 (atoms relaxed under strains of about 1%, x along a and y in the plane of a and b). By those the crystal would be mechanically unstable, but such a fit can't show that it is. These numbers may be far off, and don't count as results.", "The remaining notes are on the crystal's structure and ground state.", "The crystal's relaxation moved far from the starting structure."]}, "run_times": {"this_property": ["r²SCAN relaxation in a fixed cell for the elastic constants, 6 runs (28 atoms, 48 k-points): from 26 s (5 steps) to 61 s (10 steps) on 16 vCPUs (AMD EPYC), summing to 3.9 min."]}}